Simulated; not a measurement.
{"formula": "Fe3B4", "space_group": "Immm", "property": "relaxed structure and formation energy", "method": {"name": "r²SCAN", "program": "dft", "known_error": "On magnetic metals in our tests, it missed measured formation enthalpies by 0.08 eV per atom and volumes by 2% on average. Its competing phases and elements may have used one too. Put on one zero, their energies agreed within 0.13 meV per atom in nine of ten, but about one magnetic run in fifty ended in another state."}, "notes": ["A learned potential took the relaxation's first steps, and DFT finished it. No distortion of lower symmetry was looked for, except any that an order of spins or orbitals brings, so the crystal may be unstable against one.", "The hull is built from a list of measured and predicted phases of these elements, in the same method. Most of those were relaxed by a learned potential and then loosely by DFT, which in a few left the potential's cell as it was.", "In our tests the cohesive energies of 22 transition metals missed by 0.4 eV per atom on average, and a compound carries its elements' errors in proportion.", "The states at the Fermi level are averaged over about 0.1 eV.", "A label such as Fe1 counts that element's sites, in the structure's order.", "The formation energy is relative to ferromagnetic bcc Fe and α-rhombohedral B.", "Our list of phases has no other structure of this formula, so none was compared.", "r²SCAN puts the magnetic metals Cr, Fe and Co too low in energy beside many of their compounds, so one that has been made can seem unstable, most of all where that element is among its competing phases. In our tests, the formation energies of CoSb, Co₂P, Zr₂Co, HfCo₂, FeGe, FeSi and Cr₃Si lay about 0.1 to 0.2 eV per atom above measured ones, but those of Pt's alloys with Cr or Fe (CrPt₃, FePt, FePt₃ and Fe₃Pt) lay about as far below.", "r²SCAN can give a metal moments that are too large, or that the real one lacks, and can choose the wrong order."], "structure": {"cell": {"a": 2.909, "b": 2.94, "c": 12.666}, "sites": [["Fe", "2a", 0, 0, 0], ["Fe", "4j", 0.5, 0, 0.316], ["B", "4i", 0, 0, 0.4323], ["B", "4j", 0.5, 0, 0.147]], "relaxed_in": "r²SCAN", "before_relaxation": {"source": "a calculated one from the Alexandria database", "space_group": "Immm", "cell": {"a": 2.885, "b": 2.958, "c": 12.694}, "sites": [["Fe", "2a", 0, 0, 0], ["Fe", "4j", 0.5, 0, 0.3151], ["B", "4i", 0, 0, 0.4323], ["B", "4j", 0.5, 0, 0.146]]}}, "values": {"formation_energy_eV_per_atom": -0.155, "energy_above_hull_meV_per_atom": 72, "cohesive_energy_eV_per_atom": 5.69, "band_gap_eV": 0.0, "states_at_fermi_level_per_eV_per_atom": 0.26, "unenhanced_sommerfeld_coefficient_mJ_per_K2_per_mol_of_atoms": 0.62, "density_g_per_cm3": 6.46, "volume_Å3_per_atom": 7.74, "magnetic_order": "antiferromagnetic", "kind_of_order_is_decided_in_this_method": true, "net_moment_μB_per_formula_unit": 0.0, "dimensions_of_bonding": 3, "is_polar": false, "nearest_neighbours_Å": {"B–B": 1.72, "Fe–B": 2.07}, "neighbours": {"Fe1": "12 B (8 at 2.24 and 4 at 2.36 Å) and 8 Fe (4 at 2.76, 2 at 2.91 and 2 at 2.94 Å)", "Fe2": "7 B (2 at 2.07, 4 at 2.12 and 1 at 2.14 Å) and 10 Fe at 2.66 to 2.94 Å", "B1": "3 B (1 at 1.72 and 2 at 1.78 Å) and 6 Fe (2 at 2.07 and 4 at 2.24 Å)", "B2": "2 B at 1.78 Å (111° apart) and 7 Fe (4 at 2.12, 1 at 2.14 and 2 at 2.36 Å)"}, "lowest_mixture_of_other_formulas": [{"formula": "FeB", "space_group": "Cmcm", "share_of_atoms": 0.857, "formation_energy_eV_per_atom": -0.265, "structure_is_from": "the Materials Project"}, {"formula": "B", "share_of_atoms": 0.143}], "energy_above_that_mixture_meV_per_atom": 72}, "notes_on_the_results": {"notes": ["The relaxed crystal is itself among the listed phases, one built by analogy with a form of Mn₃B₄.", "Its electrons could fill whole bands, but these overlap the next by at least 1.58 eV."]}, "run_times": {"relaxation_and_ground_state": ["The learned potential PET-OMat, first guess at the structure, which DFT may not use (7 atoms): 9 s on 4 vCPUs (Intel Xeon).", "r²SCAN single point, 22 runs: from 5 s (7 atoms, 800 k-points, light settings) to 46 s (14 atoms, 800 k-points, spin-polarised) on 4 vCPUs, summing to 7.1 min.", "r²SCAN single point (28 atoms, 300 k-points, spin-polarised, light settings): 4 s on one H100 GPU.", "r²SCAN single point (14 atoms, 800 k-points, spin-polarised): 14 s on 16 vCPUs (AMD EPYC).", "r²SCAN relaxation, 3 runs (spin-polarised): from 14 s (7 atoms, 675 k-points, 7 steps) to 19 s (14 atoms, 324 k-points, 6 steps) on 4 vCPUs (AMD EPYC 9R45), summing to 50 s.", "r²SCAN relaxation (14 atoms, 324 k-points, spin-polarised, 7 steps): 16 s on 16 vCPUs (AMD EPYC).", "r²SCAN relaxation (14 atoms, 800 k-points, spin-polarised, 5 steps): 4 s on one H100 GPU.", "r²SCAN single point with band energies (14 atoms, 800 k-points, bands at 360 k-points, spin-polarised): 4 s on one H100 GPU.", "Together these used 40 vCPU-minutes and 11 s of an H100."]}}